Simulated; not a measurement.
{"formula": "TaNbRu2Sb2", "space_group": "Pm", "property": "refractive index and optical absorption", "method": {"name": "r²SCAN by independent particles, moved to HSE06's gap, without excitons, local fields, phonons or spin–orbit coupling", "program": "dft", "known_error": "In our tests on 54 crystals with direct gaps over 1.2 eV, it missed the refractive index measured below the gap by 3% on average, while Abbe numbers were about a quarter too high, and absorption near the edge was often only half the measured."}, "notes": ["If p, d or f levels of Sb form a band edge, spin–orbit coupling mixes them, which can brighten a weak or forbidden transition, though not one that parity forbids.", "The onsets share the error of HSE06's gap. In our tests on 13 compounds of Ru, Rh or Os without moments, to which it gave under 2.3 eV, HSE06's gap was always wider than the measured one, by 0.35 eV on average.", "Coordinates of k are in the reciprocal axes of the conventional cell."], "caution": "Some of these results are doubtful; see the notes after them.", "values": {"refractive_index_at_long_wavelengths": 4.14, "electronic_permittivity": 17.1, "refractive_index_at_589_nm": 5.32, "birefringence_at_long_wavelengths": 0.002, "birefringence_at_589_nm": 0.009, "abbe_number": null, "onset_of_direct_absorption_at_1_per_μm_eV": 2.26, "onset_above_band_gap_eV": 1.16, "onset_of_direct_absorption_at_10_per_μm_eV": 2.41, "direct_absorption_at_589_nm_per_μm": 0.36, "efficiency_of_an_ideal_solar_cell_0.5_μm_thick_by_direct_absorption_percent": 8.8}, "structure": {"cell": {"a": 8.709, "b": 4.354, "c": 13.063, "beta": 109.47}, "sites": [["Ta", "1a", 0, 0, 0], ["Ta", "1a", 0.2499, 0, 0.5], ["Ta", "1a", 0.5, 0, 0.0001], ["Ta", "1b", 0.125, 0.5, 0.75], ["Nb", "1a", 0.7503, 0, 0.5003], ["Nb", "1b", 0.3749, 0.5, 0.2501], ["Nb", "1b", 0.6252, 0.5, 0.7503], ["Nb", "1b", 0.8751, 0.5, 0.25], ["Ru", "1a", 0.1876, 0, 0.8751], ["Ru", "1a", 0.437, 0, 0.3753], ["Ru", "1a", 0.6877, 0, 0.8756], ["Ru", "1a", 0.9383, 0, 0.3753], ["Ru", "1b", 0.0623, 0.5, 0.1245], ["Ru", "1b", 0.3118, 0.5, 0.625], ["Ru", "1b", 0.5622, 0.5, 0.1245], ["Ru", "1b", 0.8134, 0.5, 0.6255], ["Sb", "1a", 0.125, 0, 0.25], ["Sb", "1a", 0.3748, 0, 0.7501], ["Sb", "1a", 0.6249, 0, 0.25], ["Sb", "1a", 0.8754, 0, 0.7503], ["Sb", "1b", 0.0004, 0.5, 0.5002], ["Sb", "1b", 0.25, 0.5, -0.0001], ["Sb", "1b", 0.4998, 0.5, 0.5002], ["Sb", "1b", 0.75, 0.5, 0.0001]], "relaxed_in": "r²SCAN", "starting_structure": "a calculated one from the Open Quantum Materials Database"}, "ground_state": {"method": "r²SCAN", "program": "dft", "energy_above_hull_meV_per_atom": 0, "magnetic_order": "none"}, "notes_on_the_results": {"notes": ["Every transition is moved up by 0.45 eV, which makes the least direct gap 1.35 eV, as in HSE06. The band gap in HSE06 is 1.10 eV, and without phonons nothing is absorbed between the two.", "The transition across r²SCAN's least direct gap, at a point near k = (0, 0, 0.23), is forbidden or nearly so: its Kane energy 2|p|²/m is under 0.01 eV. The first transition at that point whose mean Kane energy is 1 eV or more lies 1.23 eV higher.", "Direct absorption that is under 1 per μm, but can still matter in a thick piece, begins at the least direct gap of 1.35 eV.", "The polarisations' onsets lie close together: their spread, from where one reaches 1 per μm to where all do, is 0.05 eV.", "Up to 8 eV, the mean ε₂, smoothed by 0.1 eV, has peaks of 35 at 2.6 eV, 22 at 3.7 eV and 23 at 4.9 eV.", "Light of 589 nm lies above the direct gap, so the index there is the real part of a complex one, which we haven't tested and which can change fast with the wavelength. The mean index rises by 2.0760 from 656 to 486 nm, for an Abbe number of 2.1, which doesn't count, since the crystal absorbs at or near those wavelengths.", "Sunlight (AM1.5G) offers 44.3 mA/cm² above the band gap of 1.10 eV, of which a film 500 nm thick on a mirror, with no reflection at its front, absorbs 12.4 by direct transitions. With only the radiative loss of a perfect absorber with that gap, a film's efficiency would be 8.8%.", "The remaining notes are on the crystal's structure and ground state.", "Without spin–orbit coupling, a narrow gap in r²SCAN of a compound of Sb, Te, Hg or Tl can be too wide as well as too narrow."]}, "run_times": {"this_property": ["HSE06 single point with band energies (24 atoms, 36 k-points, bands at 5 k-points): 70 s on 32 vCPUs (Intel Xeon).", "r²SCAN single point with independent-particle optics (24 atoms, 80 k-points, 347 bands, k·p interpolation between the k-points): 3.6 min on 16 vCPUs (Intel Xeon).", "r²SCAN single point with independent-particle optics (24 atoms, 80 k-points, 1 k-point for the optics, 114 empty bands): 70 s on 16 vCPUs (Intel Xeon).", "Together these used 1.9 vCPU-hours."]}}